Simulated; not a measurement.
{"formula": "CaFeSi2O6", "space_group": "C2/c", "property": "dielectric response", "method": {"name": "r²SCAN+U (U = 2.5 eV on Fe) finite displacements for the vibrations and the Born charges, by forces and Berry phases, and HSE06 perturbation theory for the electronic permittivity, at 0 K, in its magnetic order", "program": "dft", "known_error": "In our tests of this method on magnetic insulators in which HSE06 gave a value, most of them with a U, the electronic permittivity was typically 5% from the measured one (12 crystals, whose mean errors reached 10%), and the static one typically 7% (15, many measured at room temperature, whose mean errors reached 21%)."}, "notes": ["Perturbation theory here doesn't take r²SCAN with spin, so the electronic permittivity is HSE06's, on the same structure.", "The indices and the reflectance, at normal incidence, hold well below the gap and above the vibrations, and the polarisability is by Clausius and Mossotti's relation. A single permittivity is a mean over directions, and the single index and the reflectance follow from the mean electronic permittivity. The principal indices are listed lowest first, and the birefringence is their spread.", "Tensors have x along a and y in the plane of a and b, and a Born tensor is that of the atom at its site's listed position, with a row for each direction of the field. An element's sites are numbered in the structure's order.", "The listed frequencies are harmonic, at Γ and transverse, with each degenerate set given once. Stability away from Γ wasn't calculated.", "The remaining notes are on the crystal's structure and ground state.", "In our tests on oxides, the gap in r²SCAN with a U missed measured ones by 0.5 eV on average, and was about as often too wide as too narrow.", "r²SCAN+U can choose the wrong magnetic order, or give one to a crystal that really has none."], "values": {"static_permittivity": 9.07, "electronic_permittivity": 3.0, "ionic_permittivity": 6.07, "refractive_index": 1.73, "principal_refractive_indices": [1.721, 1.728, 1.75], "birefringence": 0.029, "reflectance_below_the_gap": 0.072, "electronic_polarisability_Å3_per_formula_unit": 10.8, "static_permittivity_tensor": [[11.0, 0, -1.43], [0, 7.9, 0], [-1.43, 0, 8.32]], "electronic_permittivity_tensor": [[2.99, 0, 0.04], [0, 2.99, 0], [0.04, 0, 3.04]], "born_charges_e": [{"site": "Ca", "mean": 2.47, "tensor": [[2.35, 0, 0.1], [0, 2.45, 0], [0.14, 0, 2.6]]}, {"site": "Fe", "mean": 2.3, "tensor": [[2.36, 0, 0.04], [0, 2.44, 0], [0.02, 0, 2.1]]}, {"site": "Si", "mean": 3.26, "tensor": [[3.24, -0.29, 0.07], [-0.03, 3.15, -0.18], [0.08, -0.08, 3.4]]}, {"site": "O1", "mean": -1.86, "tensor": [[-2.23, 0.13, -0.22], [0.05, -1.67, -0.02], [-0.25, -0.05, -1.69]]}, {"site": "O2", "mean": -1.87, "tensor": [[-1.8, 0.59, -0.17], [0.53, -2.1, 0.15], [-0.14, 0.04, -1.71]]}, {"site": "O3", "mean": -1.92, "tensor": [[-1.57, -0.19, 0.25], [-0.14, -1.83, 0.6], [0.23, 0.67, -2.35]]}], "infrared_active_frequencies_cm-1": [120, 144, 181, 185, 212, 221, 251, 286, 293, 295, 324, 358, 375, 404, 440, 459, 471, 485, 501, 616, 673, 862, 907, 942, 960, 1033, 1055], "permittivity_that_each_adds": [1.18, 0.12, 0.75, 0.27, 0.53, 0.13, 0.02, 0.17, 0.74, 0.0, 0.07, 0.02, 0.22, 0.08, 0.58, 0.18, 0.08, 0.1, 0.07, 0.07, 0.01, 0.21, 0.06, 0.12, 0.06, 0.13, 0.08], "other_optical_frequencies_cm-1": [106, 123, 143, 154, 165, 178, 187, 227, 235, 272, 273, 289, 310, 335, 338, 374, 377, 431, 489, 491, 521, 544, 654, 705, 864, 886, 964, 1009, 1020, 1026], "highest_polar_longitudinal_frequency_cm-1": 1133}, "measured": ["Measured: refractive index 1.733 (powder, white light).", "Measured: refractive index 1.71 (hedenbergite, at 589 nm, single value).", "Measured: refractive index 1.71 (hedenbergite, at 589 nm, anisotropic crystal).", "Measured: size of the birefringence 0.025 (hedenbergite, single crystal, at 589 nm, natural mineral, gamma minus alpha).", "Measured: size of the birefringence 0.027 (hedenbergite, at 589 nm).", "Measured: static permittivity 8.99 (hedenbergite, diopside type)."], "structure": {"cell": {"a": 9.848, "b": 9.034, "c": 5.256, "beta": 104.67}, "sites": [["Ca", "4e", 0, 0.1999, 0.25], ["Fe", "4e", 0, 0.5912, 0.25], ["Si", "8f", 0.2117, 0.0926, 0.7658], ["O", "8f", 0.1199, 0.4085, 0.1546], ["O", "8f", 0.1359, 0.2461, 0.6751], ["O", "8f", 0.1499, 0.0197, 0.006]], "relaxed_in": "r²SCAN+U (U = 2.5 eV on Fe)", "starting_structure": "a measured one from the Crystallography Open Database"}, "ground_state": {"method": "r²SCAN+U", "program": "dft", "energy_above_hull_meV_per_atom": 0, "magnetic_order": "antiferromagnetic"}, "notes_on_the_results": {"notes": ["Of the 6.07 that the ions add to the mean permittivity, 1.18 comes from the vibration at 120 cm⁻¹ (kinetic energy 46% Ca, 38% O and 13% Fe), 0.75 from that at 181 cm⁻¹ (40% Fe, 28% Ca and 28% O) and 0.74 from that at 293 cm⁻¹ (40% O, 37% Ca, 13% Si and 10% Fe). The polar vibrations' mean frequency, weighted by what each adds and taken over inverse squares, is 199 cm⁻¹.", "The lowest optical vibration's kinetic energy is 57% Ca, 15% O, 15% Si and 12% Fe, and the highest one's 57% O and 43% Si.", "The structure's symmetry forbids piezoelectricity.", "For comparison, the crystal was relaxed again and calculated wholly in PBEsol, with a U of 3.5 eV on Fe. Its volume there is 0.4% smaller. That gives a mean electronic permittivity of 3.37 and a static one of 9.86, with the lowest vibration at 104 cm⁻¹. That relaxation, and any run in PBEsol with phonons or Berry phases, count in this record's times, but not in its values."]}, "run_times": {"this_property": ["r²SCAN+U finite-difference Γ-point phonons with their ground state (40 atoms, 24 k-points, spin-polarised): 1.8 h on 16 vCPUs (Intel Xeon).", "r²SCAN+U single point with Berry-phase polarisation, 31 runs (40 atoms, 45 k-points, spin-polarised): 1.7 to 5.5 min each on 16 vCPUs, summing to 2.4 h.", "HSE06 single point (40 atoms, 6 k-points, spin-polarised): 4.8 min on 16 vCPUs (AMD EPYC).", "HSE06 DFPT permittivity and Born charges with their ground state (40 atoms, 6 k-points, spin-polarised): 15 min on 32 vCPUs (AMD EPYC).", "PBEsol+U single point, 3 runs (40 atoms, spin-polarised): from 10 s (24 k-points) to 22 s (84 k-points) on 16 vCPUs (AMD EPYC), summing to 43 s.", "PBEsol+U search for the lowest filling of the orbitals (40 atoms, 6 k-points, spin-polarised, light settings): 87 s on 4 vCPUs (AMD EPYC).", "PBEsol+U relaxation (40 atoms, 24 k-points, spin-polarised, 6 steps): 18 s on 16 vCPUs (AMD EPYC).", "PBEsol+U single point with band energies, 3 runs (40 atoms, 84 k-points, spin-polarised): from 24 s (bands at 10 k-points) to 51 s (bands at 81 k-points) on 16 vCPUs, summing to 1.7 min.", "PBEsol+U DFPT Γ-point phonons, permittivity and Born charges with their ground state (40 atoms, 45 k-points, 96-point k-mesh for the field's response in a reduced basis, spin-polarised): 2.5 h on 16 vCPUs (AMD EPYC).", "Together these used 117 vCPU-hours."]}}